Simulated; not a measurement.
{"formula": "La5Sc4Ge4", "space_group": "I4/m", "property": "Bader charges", "method": {"name": "r²SCAN, with Bader's analysis of the density", "program": "our DFT code", "known_error": "In our tests on over 100 crystals, our DFT code's and VASP's mean charges of an element differed by 0.01 e in the median, and by about 0.3 e at most, in perchlorates, where our DFT code's match a calculation with all the electrons."}, "notes": ["Sites are numbered by element in the order of the structure's list, and are given only where an element's atoms differ by 0.05 e or more.", "A Bader charge is not an oxidation state: in a salt it's usually smaller, and in an alloy it also counts how the atoms share the space.", "Our own script averages the atoms' charges, and gives any maximum of the density on a bond between two like atoms of a non-metal or metalloid to those atoms.", "Electrons between the atoms, as in an electride, count as an atom's unless the density has a maximum there.", "The remaining notes are on the crystal's structure and ground state.", "r²SCAN can give a metal moments that are too large, or that the real one lacks, and can choose the wrong order."], "structure": {"cell": {"a": 12.698, "c": 4.357}, "sites": [["La", "2a", 0, 0, 0], ["La", "8h", 0.2977, 0.3669, 0], ["Sc", "8h", 0.0991, 0.5852, 0], ["Ge", "8h", 0.0565, 0.2529, 0]], "relaxed_in": "r²SCAN", "starting_structure": "a calculated one from the Alexandria database"}, "values": {"mean_charges_e": {"La": 1.05, "Sc": 1.0, "Ge": -2.19}, "charges_of_unlike_sites_e": {"La1": 0.68, "La2": 1.14}, "mean_basin_volumes_Å3": {"La": 27.9, "Sc": 16.7, "Ge": 35.3}, "electrons_outside_the_atoms_per_formula_unit": 0.5}, "ground_state": {"method": "r²SCAN", "program": "our DFT code", "energy_above_hull_meV_per_atom": 60, "magnetic_order": "ferromagnetic"}, "notes_on_the_results": {"notes": ["The density has maxima away from the nuclei, whose 0.50 electrons per formula unit belong to no atom."]}, "run_times": {"this_property": ["Our DFT code, r²SCAN single point with Bader charges (13 atoms, 324 k-points, spin-polarised): 72 s on 16 vCPUs (AMD EPYC)."]}}